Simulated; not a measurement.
{"formula": "BiCdSe2Br", "space_group": "C2/m", "property": "spin–orbit splittings at the band edges", "method": {"name": "r²SCAN with spin–orbit coupling", "program": "dft", "known_error": "In our tests on 11 semiconductors with no atom heavier than tellurium, r²SCAN's split-off energies were typically 5% under the measured ones (in Carrier and Wei, arXiv:cond-mat/0403409), while its gaps are usually too narrow, and its spin splittings have had only one test against measurement (Sakano et al., arXiv:1205.3005)."}, "notes": ["The bands, and so the gap, were made self-consistent with spin–orbit coupling, with no atom moved.", "The crystal has an inversion, which with time reversal keeps every level twofold, so no band's spins are split.", "Coordinates of k are in the reciprocal axes of the conventional cell.", "The remaining notes are on the crystal's structure and ground state.", "Without spin–orbit coupling, the gap in r²SCAN+rVV10 of a compound of Pb, Bi or Po can be far wider than the real one, as it is in PbTe and Bi₂Te₃.", "With spin–orbit coupling a gap in r²SCAN+rVV10 is usually too narrow, so it needn't be nearer the real one than the gap without."], "structure": {"cell": {"a": 13.326, "b": 4.122, "c": 9.916, "beta": 90.33}, "sites": [["Bi", "4i", 0.2773, 0, 0.3013], ["Cd", "2a", 0, 0, 0], ["Cd", "2c", 0, 0, 0.5], ["Se", "4i", 0.082, 0, 0.7495], ["Se", "4i", 0.3579, 0, 0.556], ["Br", "4i", 0.3641, 0, 0.9272]], "relaxed_in": "r²SCAN+rVV10", "starting_structure": "a calculated one from the Alexandria database"}, "values": {"r²SCAN_gap_without_the_coupling_eV": 1.68, "r²SCAN_gap_with_the_coupling_eV": 1.31, "valence_top_at": "zone-boundary point k = (1, 0, 0)", "conduction_bottom_at": "zone-boundary point k = (1, 0, 0)", "valence_spin_splitting_meV": 0, "valence_spin_splitting_coefficient_α_eV_Å": 0, "conduction_spin_splitting_meV": 0, "conduction_spin_splitting_coefficient_α_eV_Å": 0}, "ground_state": {"method": "r²SCAN+rVV10", "program": "dft", "energy_above_hull_meV_per_atom": 0, "magnetic_order": "none"}, "notes_on_the_results": {"notes": ["Without the coupling, neither edge is a threefold level that lies clear of the other bands, so no split-off energy is given."]}, "run_times": {"this_property": ["r²SCAN single point, 2 runs (10 atoms): 11 s (40 k-points) and 21 s (144 k-points) on 4 vCPUs (Intel Xeon).", "r²SCAN single point with band energies (10 atoms, 40 k-points, bands at 98 k-points): 17 s on 16 vCPUs (Intel Xeon).", "r²SCAN single point with band energies, 2 runs (10 atoms, 40 k-points): 17 s (bands at 15 k-points) and 25 s (bands at 40 k-points) on 4 vCPUs (Intel Xeon).", "r²SCAN+SOC single point with band energies (10 atoms, 40 k-points, with a search for the band edges over many further k-points): 19 s on 16 vCPUs (Intel Xeon).", "Together these used 15 vCPU-minutes."]}}